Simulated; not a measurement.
{"material": "amorphous Hf₅₆La₃₅Si₉ oxide", "nominal_atomic_percent": {"Hf": 19.82, "La": 12.39, "O": 64.6, "Si": 3.19}, "how_its_cells_were_made": "The learned potential PET-MAD-S 1.6 cooled 6 melts of about 98 atoms (starting temperature 4300 to 4500 K) at 95 to 99 K/ps, with its pressure corrected to DFT's, to 45% of their starting temperature, and then to 300 K in a few ps. VASP, in r²SCAN+rVV10 without spin, then relaxed each glass's atoms and volume at 0 K. Springs kept the hot anions from pairing. So fast a quench leaves more disorder than a real glass has, and the composition may really crystallise or unmix.", "cell": "Number 6 of 6. One cell's values scatter about the glass's.", "atoms_in_the_cell": {"Hf": 19, "La": 12, "O": 64, "Si": 4}, "structure": {"method": "A learned potential's quench, last relaxed in r²SCAN+rVV10 by our DFT code.", "cubic_cell_side_angstrom": 11.102, "positions_angstrom": {"Hf": [[9.87, 1.19, 1.6], [3.68, 1.93, 10.39], [7.97, 8.03, 6.94], [0.17, 9.05, 1.14], [5.07, 3.74, 2.94], [9.28, 5.01, 7.39], [7.42, 5.56, 4.67], [5.37, 8.39, 11.07], [0.89, 0.89, 9.7], [9.85, 3.26, 10.19], [10.99, 5.71, 0.67], [3.57, 5.76, 0.01], [8.35, 7.19, 1.99], [9.57, 10.89, 6.96], [10.6, 6.68, 4.19], [2.45, 9.06, 10.1], [9.19, 10.12, 4.09], [8.16, 3.98, 1.88], [3.99, 1.26, 4.75]], "La": [[6.22, 0.92, 1.38], [5.96, 10.93, 8.23], [7.27, 1.71, 5.16], [10.55, 3.09, 4.49], [6.42, 4.03, 9.86], [10.77, 7.59, 8.89], [4.54, 7.06, 7.78], [1.92, 3.15, 1.95], [1.72, 4.37, 8.37], [5.72, 9.13, 4.65], [1.8, 9.4, 5.98], [3.01, 6.27, 4.23]], "O": [[2.82, 6.29, 9.3], [1.16, 7.66, 4.56], [5.62, 1.56, 9.97], [3.97, 3.94, 10.09], [3.48, 7.78, 0.37], [10.43, 3.77, 1.15], [6.22, 3.77, 1.24], [2.82, 0.01, 10.02], [4.89, 2.65, 6.15], [2.46, 1.92, 8.27], [9.33, 8.59, 0.21], [9.14, 6.53, 5.73], [8.68, 5.67, 0.71], [5.54, 1.74, 3.46], [4.04, 2.1, 1.22], [9.12, 5.35, 3.33], [5.73, 4.81, 7.51], [10.31, 10.41, 2.35], [1.73, 8.71, 8.28], [8.71, 2.22, 2.83], [10.68, 7.21, 2.09], [6.26, 8.72, 7.61], [9.04, 8.16, 3.64], [3.85, 5.13, 2.1], [0.79, 7.56, 10.93], [5.52, 6.43, 10.53], [9.35, 9.22, 8.07], [10.67, 5.2, 9.88], [2.38, 0.67, 5.9], [4.4, 9.04, 9.43], [7.02, 3.84, 3.64], [0.04, 5.63, 7.29], [5.2, 4.93, 4.83], [6.92, 9.65, 10.16], [3.31, 4.97, 6.56], [0.9, 2.81, 6.28], [8.52, 3.97, 5.81], [7.93, 0.8, 7.47], [7.38, 10.76, 3.51], [10.64, 9.7, 5.56], [8.51, 6.59, 8.29], [3.58, 10.69, 3.6], [8.31, 11.02, 0.79], [8.07, 9.71, 5.81], [0.71, 5.09, 3.83], [9.5, 0.89, 5.16], [10.36, 1.3, 10.79], [8.5, 3.8, 8.81], [3.74, 8.02, 5.86], [0.45, 0.38, 7.61], [8.22, 2.7, 0.23], [3.31, 2.98, 3.87], [11.1, 2.66, 8.8], [5.35, 0.08, 5.8], [4.02, 8.21, 3.08], [0.3, 1.74, 2.78], [1.73, 5.1, 0.62], [2.03, 9.53, 1.7], [0.54, 10.07, 10.51], [6.81, 6.47, 2.95], [4.67, 10.01, 1.24], [7.08, 8.63, 1.27], [1.72, 2.31, 10.85], [6.6, 7.12, 5.68]], "Si": [[8.03, 9.56, 0.23], [1.53, 1.53, 6.98], [3.52, 9.58, 2.37], [4.77, 4.26, 6.31]]}}, "density": {"method": "The volume that VASP's r²SCAN+rVV10 gave after the learned potential's quench.", "known_error": "It was 4% from the measured density (root mean square) in 45 oxide glasses and dense films.", "g_per_cm3": 7.52}, "thermal_conductivity": {"method": "Calculated by the harmonic theory of Allen and Feldman, in r²SCAN+rVV10 without spin, by our plane-wave PAW DFT code. That relaxed the cell's atoms again at its volume, to 0.003 eV/Å, and found its force constants by perturbation theory, at 500 eV and Γ. They were interpolated to 4×4×4 wavevectors, with the long-ranged forces of the Born charges. A mode's diffusivity sums its couplings to the others by the heat flux, and we gave that sum's delta function a Gaussian's standard deviation of 1 meV, which is four spacings of the lower half of the modes. The modes have Bose–Einstein statistics, and the structure is frozen at every temperature. Anharmonicity, the long free paths of sound waves, any electrons' heat and a film's interfaces are left out.", "known_error": "It usually reads low, and it failed its check on films. For about 55 bulk oxide glasses at room temperature, it gave a median 0.8 of the measured value, and 0.65 to 1.1 for eight in ten. About a quarter of those were measured as diffusivities, which we multiplied by our own heat capacities. For 19 oxide and nitride films the median was 0.8 too, but that range was 0.5 to 1.6, and it predicted the changes between one laboratory's films no better than assuming none. In–Zn and In–Ga–Zn oxides read 0.45 to 0.75, and no oxide of Hf or Zr could be checked. Other temperatures are nearly unchecked, and the cold values can be much lower still, as Si₃N₄'s was at 100 K.", "at_300_k_w_per_m_k": 0.721, "along_x_y_and_z_at_300_k_w_per_m_k": [0.752, 0.728, 0.683], "by_temperature_w_per_m_k": {"100 K": 0.382, "150 K": 0.511, "200 K": 0.606, "250 K": 0.673, "300 K": 0.721, "400 K": 0.779, "500 K": 0.811, "600 K": 0.83}}, "dielectric_response": {"method": "Perturbation theory in r²SCAN+rVV10 by our DFT code, on a shifted 2×2×2 mesh, with the ions' part from the harmonic modes at Γ. One soft mode can dominate that part in a cell.", "known_error": "These weren't themselves checked against measurements. In 356 oxide cells both constants were a median 2% above those of a method in VASP, whose static constant erred by about 25% against measured oxides. That one was 1.6 to 1.8 times too high for five of nine films with much La or Zr, and only 0.4 to 0.6 of the four highest measured constants, those of Nb₂O₅, SrTa₂O₆, LaLuO₃ and a bismuth borate.", "electronic_dielectric_constant": 4.02, "static_dielectric_constant": 24.0, "mean_born_charges_e": {"Hf": 4.73, "La": 4.19, "O": -2.41, "Si": 3.44}}, "run_times": ["r²SCAN+rVV10 relaxation, perturbation theory with a field and Allen–Feldman sums in our DFT code (99 atoms): 718 s on 16 vCPUs (AMD EPYC)."]}